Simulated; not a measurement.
{"formula": "Gd4ReBr4", "space_group": "P4/ncc", "property": "refractive index and optical absorption", "method": {"name": "r²SCAN+rVV10 by independent particles, moved to HSE06's gap, without excitons, local fields, phonons or spin–orbit coupling", "program": "dft", "known_error": "We have no test on magnets, and in our tests on 54 other crystals with direct gaps over 1.2 eV, it missed the refractive index measured below the gap by 3% on average."}, "notes": ["In a magnet one shift for all transitions is crude, and those within an ion's own shell, which colour many such crystals, are missing. If p, d or f levels of Re form a band edge, spin–orbit coupling mixes them, which can brighten a weak or forbidden transition, though not one that parity forbids. r²SCAN+rVV10 misplaces the f levels of Gd, so the transitions from or to them are unreliable.", "Spin–orbit coupling, which is left out, may change the gap and this spectrum.", "The onsets share the error of HSE06's gap. In our one test on a magnet of a 4d or 5d metal HSE06's gap was about 2 eV wider than the measured one, and in 44 magnetic insulators of 3d metals it missed by 0.7 eV on average.", "Coordinates of k are in the reciprocal axes of the conventional cell.", "The remaining notes are on the crystal's structure and ground state.", "The ground state's band edges weren't searched for again with spin–orbit coupling, so its gap with that may be too wide. The ground state's two gaps alone don't show whether spin–orbit coupling has inverted the bands.", "Without a U, the gap in r²SCAN+rVV10 of a compound with moments on an open d shell can be several times too narrow.", "The magnetic orders were compared without spin–orbit coupling, which is strong on Re, and can change which is lowest.", "r²SCAN+rVV10 can choose the wrong magnetic order, or give one to a crystal that really has none."], "caution": "Some of these results are doubtful; see the notes after them.", "structure": {"origin_choice": 2, "cell": {"a": 12.645, "c": 6.597}, "sites": [["Gd", "16g", 0.0743, 0.674, 0.0103], ["Re", "4a", 0.75, 0.25, 0.25], ["Br", "16g", 0.0541, 0.1373, 0.0915]], "relaxed_in": "r²SCAN+rVV10", "starting_structure": "a calculated one from the Open Quantum Materials Database"}, "values": {"refractive_index_at_long_wavelengths": 3.4, "electronic_permittivity": 11.6, "refractive_index_at_589_nm": 3.24, "refractive_index_at_589_nm_by_polarisation": {"across c": 3.36, "along c": 3.05}, "birefringence_at_long_wavelengths": 0.938, "birefringence_at_589_nm": 0.308, "abbe_number": null, "onset_of_direct_absorption_at_1_per_μm_eV": 0.53, "onset_above_band_gap_eV": 0.02, "onset_of_direct_absorption_at_10_per_μm_eV": 0.56, "direct_absorption_at_589_nm_per_μm": 15, "efficiency_of_an_ideal_solar_cell_0.5_μm_thick_by_direct_absorption_percent": 12.8}, "ground_state": {"method": "r²SCAN+rVV10", "program": "dft", "energy_above_hull_meV_per_atom": 0, "magnetic_order": "ferrimagnetic", "kind_of_order_is_decided_in_this_method": false}, "notes_on_the_results": {"notes": ["Every transition is moved up by 0.26 eV, which makes the least direct gap 0.53 eV, as in HSE06. That is also its band gap, to within 0.02 eV.", "The transition across r²SCAN+rVV10's least direct gap, at a point near k = (0.04, 0.04, 0.44), is weak: its Kane energy 2|p|²/m is 0.13 eV, as a mean over polarisations (0.00 across c and 0.40 along c). Several states lie at each end, and the Kane energy is summed over those at one end. The first transition at that point whose mean Kane energy is 1 eV or more lies 1.74 eV higher. But absorption is strong just above that gap, so the transition across the least direct gap doesn't describe the edge.", "Up to 8 eV, the mean ε₂, smoothed by 0.1 eV, has peaks of 8.1 at 0.6 eV, 7.8 at 2.6 eV, 11 at 3.5 eV and 5.7 at 6.1 eV.", "Light of 589 nm lies above the direct gap, so the index there is the real part of a complex one, which we haven't tested and which can change fast with the wavelength. The mean index rises by 0.0780 from 656 to 486 nm, for an Abbe number of 28.6, which doesn't count, since the crystal absorbs at or near those wavelengths.", "Sunlight (AM1.5G) offers 66.4 mA/cm² above the band gap of 0.51 eV, of which a film 500 nm thick on a mirror, with no reflection at its front, absorbs 55.4. With only the radiative loss of a perfect absorber with that gap, a film's efficiency would be 12.8%.", "Where absorption is strong near so narrow a direct gap, a small error in that gap changes the index greatly, even at long wavelengths. So the index, the permittivity and any birefringence may be far off.", "The remaining notes are on the crystal's structure and ground state.", "The magnetic order is undecided, since the lowest states are too close to rank with confidence."]}, "run_times": {"this_property": ["HSE06 single point with band energies, 4 runs (36 atoms, 4 k-points, spin-polarised): from 1.8 min (bands at 7 k-points) to 2.4 min (bands at 11 k-points) on 32 vCPUs (AMD EPYC), summing to 8.6 min.", "PBEsol+U single point, 5 runs (36 atoms, 4 k-points, spin-polarised): 22 to 34 s each on 4 vCPUs (AMD EPYC), summing to 2.5 min.", "PBEsol+U search for the lowest filling of the orbitals (36 atoms, 4 k-points, spin-polarised, light settings): 78 s on 4 vCPUs (AMD EPYC).", "r²SCAN+rVV10 single point with independent-particle optics (36 atoms, 54 k-points, 685 bands, k·p interpolation between the k-points, spin-polarised): 7.3 min on 16 vCPUs (AMD EPYC).", "r²SCAN+rVV10 single point with independent-particle optics (36 atoms, 54 k-points, 1 k-point for the optics, 258 empty bands, spin-polarised): 6.2 min on 16 vCPUs (AMD EPYC).", "Together these used 8.5 vCPU-hours."]}}